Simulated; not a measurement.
{"formula": "Zn2Ge3O8", "space_group": "P4_332", "property": "spin–orbit splittings at the band edges", "method": {"name": "r²SCAN with spin–orbit coupling", "program": "dft", "known_error": "In our tests on 11 semiconductors with no atom heavier than tellurium, r²SCAN's split-off energies were typically 5% under the measured ones (in Carrier and Wei, arXiv:cond-mat/0403409), while its gaps are usually too narrow, and its spin splittings have had only one test against measurement (Sakano et al., arXiv:1205.3005)."}, "notes": ["The bands, and so the gap, were made self-consistent with spin–orbit coupling, with no atom moved.", "The remaining notes are on the crystal's structure and ground state.", "The gap in r²SCAN is typically 20 to 30% too narrow, by our tests."], "structure": {"cell": {"a": 8.217}, "sites": [["Zn", "8c", 0.0027, 0.0027, 0.0027], ["Ge", "12d", 0.125, 0.3714, 0.8786], ["O", "8c", 0.3877, 0.3877, 0.3877], ["O", "24e", 0.0986, 0.1394, 0.3959]], "relaxed_in": "r²SCAN", "starting_structure": "a calculated one from the Materials Project"}, "values": {"r²SCAN_gap_without_the_coupling_eV": 3.35, "r²SCAN_gap_with_the_coupling_eV": 3.35, "valence_top_at": "M", "conduction_bottom_at": "Γ", "valence_spin_splitting_meV": 0, "conduction_spin_splitting_meV": 0, "conduction_spin_splitting_coefficient_α_eV_Å": "under 0.05"}, "ground_state": {"method": "r²SCAN", "program": "dft", "energy_above_hull_meV_per_atom": 5, "magnetic_order": "none"}, "notes_on_the_results": {"notes": ["Without the coupling, neither edge is a threefold level that lies clear of the other bands, so no split-off energy is given.", "Spins at the valence edge: the band's two branches lie within 1 meV of each other. At M the level is fourfold, or nearly, so no one Rashba coefficient describes it.", "Spins at the conduction edge: the band's two branches lie within 1 meV of each other. Near Γ they have no splitting that is linear in k, or one with a coefficient under 0.05 eV Å."]}, "run_times": {"this_property": ["r²SCAN+SOC single point with band energies (52 atoms, 3×3×3 k-mesh, with a search for the band edges): 26 min on 16 vCPUs (AMD EPYC)."]}}